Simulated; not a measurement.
{"formula": "Ca4Hg3Cd", "space_group": "R-3m", "property": "orbital make-up of the electronic states", "method": {"name": "r²SCAN, with Löwdin's projections of the states", "program": "our DFT code", "known_error": "In our tests on 61 crystals, our DFT code and VASP agreed within 0.05 eV on a centre and 1 point on a share nine times in ten, but another choice of orbitals often changes a share by 10 to 60% of itself, and typically moves a centre by 0.1 eV, or by 0.3 for an early metal's d and 0.7 for a metal's p."}, "notes": ["Our DFT code projects the states on free atoms' orbitals, made orthogonal by Löwdin's method, and our own script averages over energy, so counts and shares are approximate.", "A shell's centre is the mean energy of the middle 80% of its filled states, over all its element's atoms, and its marks are the means around their 10% and 90% points. Its count includes its share of the bonds, so a formally empty shell has one too.", "In our tests against measurement (in arXiv:1505.05245 and arXiv:2007.11150), r²SCAN put the d states of Zn and Cd 1.6 to 3.2 eV too high.", "Energies are from the Fermi level, and states are counted down to −17 eV. A shell may have gaps between its marks, so its centre is a mean and needn't be a level. Weight in a distant band can pull a mark far out, and the centre too.", "Densities of states are of both spins, and are converged to about 5%, except beside narrow peaks and in dips. Those at the Fermi level are averaged over about 0.1 eV, so beside a steep edge they take in its tail.", "The empty d shell of Ca is projected on for the shares, and not for the counts.", "The d shell of Ca is wide enough to take in part of the neighbours' states, so its weight at the Fermi level can be too high.", "These states are calculated without spin–orbit coupling, which would split Hg 5d."], "caution": "Some of these results are doubtful; see the notes after them.", "values": {"filled_shells": {"Hg 5d": {"electrons_per_atom": 10.0, "centre_eV": -7.54, "lower_mark_eV": -7.7, "upper_mark_eV": -7.3}, "Cd 4d": {"electrons_per_atom": 10.0, "centre_eV": -9.0, "lower_mark_eV": -9.0, "upper_mark_eV": -9.0}}, "states_at_the_fermi_level_per_eV_per_atom": 0.58, "mean_states_per_eV_per_atom_in_ranges_from_the_fermi_level": {"−1.5 to 0 eV": 0.55, "−0.3 to 0 eV": 0.57, "0 to 0.3 eV": 0.54, "0 to 1.5 eV": 0.48}, "shares_at_the_fermi_level_percent": {"Ca 3d": 50, "Hg 5d": 1, "the rest": 49}, "states_at_the_fermi_level_per_eV_per_atom_of_its_element": {"Ca 3d": 0.57, "Hg 5d": 0.013, "Cd 4d": 0.006}}, "structure": {"cell": {"a": 5.327, "c": 26.14}, "sites": [["Ca", "6c", 0, 0, 0.1231], ["Ca", "6c", 0, 0, 0.3733], ["Hg", "3a", 0, 0, 0], ["Hg", "6c", 0, 0, 0.247], ["Cd", "3b", 0, 0, 0.5]], "relaxed_in": "r²SCAN", "starting_structure": "a guess, made by putting other elements into another crystal's structure, and relaxing or resizing it with learned potentials"}, "ground_state": {"method": "r²SCAN", "program": "our DFT code", "energy_above_hull_meV_per_atom": 1, "magnetic_order": "none"}, "notes_on_the_results": {"notes": ["Within 1.5 eV of the Fermi level the density of states, per eV and atom and averaged over about 0.1 eV, is highest (0.94) at −0.60 eV. It stays above half of that from −0.93 to +0.72 eV. Within 1.5 eV of the Fermi level it is lowest (0.25) at the lower end of that range.", "The rest of the states lies in shells that aren't named, such as most elements' outer s, or in no orbital, as between the atoms. At the Fermi level it is so large that the named shells are a poor description. Most metals' empty p shells aren't projected on, so their neighbours' counts and shares take in part of that weight."]}, "run_times": {"this_property": ["Our DFT code, r²SCAN single point with density of states, 2 runs (8 atoms, 8×8×8 k-mesh, 15×15×15 k-mesh for the density of states): 29 to 35 s each on 16 vCPUs (Intel Xeon).", "Of these, the runs added for the analysis of the shells (methods run: r²SCAN) used 9.3 vCPU-minutes.", "Of these, the runs added for the analysis of the Fermi level (methods run: r²SCAN) used 7.7 vCPU-minutes.", "A calculation may also rest on runs that weren't added for it."]}}